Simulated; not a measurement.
{"material": "monolayer ZrSe₃ on Fe(110)", "family": "contacts to monolayer semiconductors", "design": {"channel": "ZrSe3", "contact": "Fe", "face": null}, "method": "r²SCAN+rVV10 with PAW at 420 eV and 0.1 eV of Gaussian smearing relaxes one sheet on a slab at least 6.5 Å thick, from a structure that the learned potential PET-MAD has chosen and relaxed. A metal's values are the mean of two thicknesses. The free sheet's band edges are HSE06's, with spin–orbit shifts from r²SCAN in VASP.", "check_against_measurements": {"summary": "Against published spectra of 18 monolayers on clean conductors (such as those of Bruix et al.), hole barriers were 0.20 eV off (root mean square, and 0.64 at worst), and the change from one channel to another 0.13 eV off, while three monolayer transistors' electron barriers (Xing et al. and Liu et al.) were 0.16 to 0.63 eV under the calculated ones. The change from one contact to another is much less sure: in those spectra it was 0.23 eV off, no better than predicting no change (0.20), and in devices, mostly of thicker flakes that were calculated as one sheet, it was 0.34 eV off against 0.42, a gain that rests on one laboratory's series, with only 5 of 14 large calculated changes measured at half their size or more. One more measured contact gave no result, as its relaxation didn't settle. A later comparison, with one spectrum each of MoSSe, WSSe, PtTe₂, phosphorene, arsenene and PbI₂ (such as that of Sakano et al.), was worse: their hole barriers were 0.38 eV off (0.73 for phosphorene), and a change of channel 0.41 eV, against 0.73 for predicting none. Beyond those, only the dichalcogenides of Mo and W, PtSe₂, InSe and GaSe were compared. The other properties, the metallic compounds and most of the other contacts weren't.", "properties": {"electron barrier": {"bar": "missed, with an error of 0.23 eV in a change of contact in spectra, against 0.20 for predicting no change, though it met the bar in devices and, over all the spectra, for a change of channel", "least_change_taken_as_resolved": "0.45 eV"}, "hole barrier": {"bar": "missed, with an error of 0.23 eV in a change of contact in spectra, against 0.20 for predicting no change, though it met the bar in devices and, over all the spectra, for a change of channel", "least_change_taken_as_resolved": "0.45 eV"}}, "failed": {"a barrier's change between two contacts, against spectra": "an error in a change of 0.23 eV, against a bar of 0.40 and 0.20 for predicting no change, though it beat that against devices"}}, "no_result": "The atoms were still rearranging after 26 steps of relaxation.", "run_times": ["starting structure from the learned potential PET-MAD, 2 runs (130 to 148 atoms): 105 to 138 s each on 16 vCPUs (AMD EPYC).", "r²SCAN+rVV10 relaxation in our DFT code, 6 runs (130 to 148 atoms): 5,476 to 5,828 s each on 60 vCPUs (AMD EPYC)."]}